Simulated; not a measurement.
{"formula": "C8H4N2", "space_group": "P2_1/c", "property": "band gap under pressure", "method": {"name": "r²SCAN+rVV10, from cells of slightly less and more volume with the shape and atoms relaxed, at 0 K", "program": "dft", "known_error": "In our tests of r²SCAN on nine mostly stiff crystals without moments, the gap's dE/d ln V was on average 1.0 eV from the measured one and its dE/dP 7 meV per GPa, though a soft crystal's error per GPa can be many times that."}, "notes": ["Its molecules, chains or layers are only weakly bound to one another, so the modulus, and any slope per GPa, is rough.", "The remaining notes are on the crystal's structure and ground state.", "In a crystal of molecules, the gap in r²SCAN+rVV10 was typically 35 to 45% narrower than by G₀W₀ in our tests."], "values": {"gap_slope_with_pressure_meV_per_GPa": -221, "gap_slope_with_log_volume_eV": 2.64, "least_direct_gap_slope_with_log_volume_eV": 2.64, "hydrostatic_bulk_modulus_GPa": 11.9}, "structure": {"cell": {"a": 3.744, "b": 7.087, "c": 11.609, "beta": 100.05}, "sites": [["C", "4e", -0.0115, 0.0382, 0.1176], ["C", "4e", 0.1394, 0.1329, 0.9298], ["C", "4e", 0.1276, 0.1705, 0.0475], ["C", "4e", 0.2667, 0.1559, 0.5982], ["H", "4e", -0.02, 0.0695, 0.2082], ["H", "4e", 0.2535, 0.2363, 0.878], ["N", "4e", 0.3838, 0.0165, 0.6409]], "relaxed_in": "r²SCAN+rVV10", "starting_structure": "a measured one from the Crystallography Open Database"}, "ground_state": {"method": "r²SCAN+rVV10", "program": "dft", "energy_above_hull_meV_per_atom": 314, "band_gap_eV": 3.39, "magnetic_order": "none"}, "notes_on_the_results": {"notes": ["With 2% less and more volume (steps of 0.02 in ln V), and the shape and atoms relaxed, the pressure changes by +0.26 and −0.22 GPa, which is a bulk modulus of 11.9 GPa. Each 1% of volume changes a by 0.41%, b by 0.06% and c by 0.49%, and the angles too.", "The r²SCAN+rVV10 gap changes by −54 meV when squeezed and by +52 meV when stretched, so dE/d ln V is 2.64 eV and dE/dP is −221.5 meV per GPa.", "The gap stays direct, so the least direct gap has nearly the same slope.", "The remaining notes are on the crystal's structure and ground state.", "Its volume ends 8% smaller than in the measured structure from which it began. The calculation leaves out thermal and zero-point expansion."]}, "run_times": {"this_property": ["r²SCAN+rVV10 relaxation in a fixed cell, 9 runs (28 atoms, 150 k-points): from 5 s (2 steps) to 28 s (5 steps) on 16 vCPUs, summing to 2.2 min.", "r²SCAN+rVV10 single point with band energies, 3 runs (28 atoms, 36 k-points, bands at 62 k-points): 4 to 8 s each on 16 vCPUs, summing to 16 s.", "Together these used 40 vCPU-minutes."]}}